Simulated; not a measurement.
{"formula": "InSbSe", "space_group": "Cm", "property": "electric field gradients and quadrupole couplings", "method": {"name": "r²SCAN+rVV10", "program": "dft", "known_error": "In our tests on 74 crystals, 83 quadrupole couplings of various elements lay typically 10% from the measured ones, and within 25% four times in five, though small ones can be far off."}, "notes": ["The gradients are for atoms at rest. Vzz is the tensor's principal value of largest size. A coupling is the size of eQVzz/h, for the isotope's tabulated quadrupole moment Q (Stone, IAEA, INDC(NDS)-0833, 2021). A site's number counts its element's sites in the structure's order.", "Spin–orbit coupling is left out, which can move the gradients at and beside In and Sb. In our tests it moved some heavy elements' by next to nothing, and Bi's in Bi₂Se₃ by over half.", "The remaining notes are on the crystal's structure and ground state.", "Without spin–orbit coupling, a narrow gap in r²SCAN+rVV10 of a compound of Sb, Te, Hg or Tl can be too wide as well as too narrow."], "structure": {"cell": {"a": 12.872, "b": 4.129, "c": 7.381, "beta": 115.65}, "sites": [["In", "2a", 0, 0, 0], ["In", "2a", 0.2273, 0, 0.6477], ["Sb", "2a", 0.2315, 0, 0.0343], ["Sb", "2a", 0.8854, 0, 0.2563], ["Se", "2a", 0.4497, 0, 0.7414], ["Se", "2a", 0.6363, 0, 0.4209]], "relaxed_in": "r²SCAN+rVV10", "starting_structure": "a calculated one from the Alexandria database"}, "values": {"sites": {"In1": {"Vzz_1e21_V_per_m2": -13.0, "asymmetry": 0.41, "isotope": "115In", "quadrupole_coupling_size_MHz": 243, "highest_NQR_line_MHz": 40.0}, "In2": {"Vzz_1e21_V_per_m2": 4.07, "asymmetry": 0.8, "isotope": "115In", "quadrupole_coupling_size_MHz": 76.0, "highest_NQR_line_MHz": 12.0}, "Sb1": {"Vzz_1e21_V_per_m2": -12.4, "asymmetry": 0.33, "Vzz_axis": "at 32° to its shortest bond (to In)", "isotope": "121Sb", "quadrupole_coupling_size_MHz": 163, "highest_NQR_line_MHz": 47.8}, "Sb2": {"Vzz_1e21_V_per_m2": -19.3, "asymmetry": 0.25, "Vzz_axis": "along c", "isotope": "121Sb", "quadrupole_coupling_size_MHz": 253, "highest_NQR_line_MHz": 75.1}, "Se1": {"Vzz_1e21_V_per_m2": -4.82, "asymmetry": 0.31}, "Se2": {"Vzz_1e21_V_per_m2": -25.4, "asymmetry": 0.41}}}, "ground_state": {"method": "r²SCAN+rVV10", "program": "dft", "energy_above_hull_meV_per_atom": 31, "magnetic_order": "none"}, "notes_on_the_results": {"notes": ["By Löwdin's projections, Sb1's p orbital along the axis of Vzz holds 1.20 electrons, and the two across it 1.06 each on average; Sb2's p orbital along the axis of Vzz holds 1.19 electrons, and the two across it 0.93 each on average. These counts move charge from anions to cations, so they compare only between sites with like neighbours, and to about 0.03 electron. In our tests such counts followed large changes of a gradient, but not always those of about 10%."]}, "run_times": {"this_property": ["r²SCAN+rVV10 single point with electric field gradients (6 atoms, 200 k-points): 25 s on 4 vCPUs (AMD EPYC).", "r²SCAN+rVV10 single point (6 atoms, 200 k-points): 30 s on 4 vCPUs (AMD EPYC).", "Together these used 3.7 vCPU-minutes."]}}